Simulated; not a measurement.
{"formula": "Fe2BP3O12", "space_group": "P6_3/m", "property": "pair of antisites", "of": {"defect": "B and Fe on each other's sites", "ends_as": "another defect, in which an exchanged atom lies far from the site that it was given", "charge": 0}, "method": {"name": "r²SCAN+U (U = 2.5 eV on Fe) supercell, relaxed in a fixed cell", "program": "dft", "known_error": "It wasn't checked against measurement; in our tests larger cells changed it by up to 0.52 eV, and may change it by more where the two atoms aren't neighbours or leave their sites."}, "notes": ["Two nearby atoms of unlike elements, from among B and Fe, were exchanged in an antiferromagnetic supercell of 108 atoms that repeats every 11.0 Å, and all atoms were relaxed in the fixed cell.", "Only the neutral defect was calculated, though in a crystal with a gap a charged one may cost less.", "The remaining notes are on the crystal's structure and ground state.", "In our tests on oxides, the gap in r²SCAN with a U missed measured ones by 0.5 eV on average, and was about as often too wide as too narrow.", "r²SCAN+U can choose the wrong magnetic order, or give one to a crystal that really has none."], "caution": "Some of these results are doubtful; see the notes after them.", "structure": {"cell": {"a": 8.037, "c": 7.44}, "sites": [["Fe", "4f", "1/3", "2/3", 0.0485], ["B", "2a", 0, 0, 0.25], ["P", "6h", 0.3601, 0.0452, 0.25], ["O", "6h", 0.0577, 0.1903, 0.25], ["O", "6h", 0.1251, 0.5219, 0.25], ["O", "12i", 0.1629, 0.7298, 0.5798]], "relaxed_in": "r²SCAN+U (U = 2.5 eV on Fe)", "starting_structure": "a measured one from the Crystallography Open Database"}, "values": {"energy_to_exchange_two_nearby_atoms_eV": 4.29}, "ground_state": {"method": "r²SCAN+U", "program": "dft", "energy_above_hull_meV_per_atom": 0, "magnetic_order": "antiferromagnetic"}, "notes_on_the_results": {"notes": ["The cheapest pair is B–Fe (4.88 Å), whose exchange takes 4.29 eV.", "The exchanged Fe ends 0.9 Å and the exchanged B ends 1.0 Å from the site that it was given, so the energy is that of what the swap turns into, and not of a plain pair of antisites. The distances that shorten by 0.4 Å or more, to under 3.6 Å, are 3 B–O from 1.93 to 1.38 Å, 1 Fe–O from 3.30 to 2.25 Å, 3 B–P from 3.26 to 2.66 Å, 1 B–Fe from 3.72 to 3.08 Å, 1 Fe–O from 3.96 to 2.89 Å, 1 Fe–O from 3.91 to 3.02 Å and 18 more, which may include new bonds. In all, 1 B, 1 Fe and 1 O move by 0.6 to 1.0 Å.", "The exchanged atoms' moments: Fe +3.7 μB, against +4.0 on its own site. Each is counted in a sphere whose size follows the atom's shortest bond, so part of a change can come from that. The crystal's gap in r²SCAN+U is 2.99 eV, and the swap leaves 2.0 empty states in it, about 2.7 eV above the valence band. Further empty levels lie down to about 0.3 eV under the conduction band, and its filled levels lie up to about 0.2 eV above the valence band.", "With a U, electrons can settle in several states. Those beside the swap weren't fully searched, and no start moved an electron between atoms, so a lower state may have been missed.", "A learned potential (PET-OMat) gave DFT its first guesses. It also pushed the atoms around this pair to look for other minima, and the lowest that it reached in that way led DFT to a higher form. Also relaxed: B–Fe (5.14 Å) from its first guess, 0.01 eV higher; B–Fe (4.88 Å) from a pushed guess, 0.24 eV higher; B–Fe (5.14 Å) from a pushed guess, 0.26 eV higher."]}, "run_times": {"this_property": ["The learned potential PET-OMat, relaxations of a supercell with an antisite pair (108 atoms, 2 defect positions): 3.5 min on 16 vCPUs (AMD EPYC).", "r²SCAN+U relaxation in a fixed cell, 6 runs (108 atoms, 9 k-points, spin-polarised): from 1.7 min (5 steps) to 3.4 min (9 steps) on 16 vCPUs (Intel Xeon), summing to 16 min.", "r²SCAN+U single point, 8 runs (spin-polarised): from 11 s (36 atoms, 3×3×3 k-mesh) to 4.8 min (108 atoms, 3×3×3 k-mesh) on 16 vCPUs, summing to 15 min.", "Together these used 9.2 vCPU-hours.", "Its runs, timed or not, include those on the perfect crystal."]}}